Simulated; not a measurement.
{"reaction": "[In(OtBu)]2 → 2 In(OtBu)", "what": "Splitting the dimer of (tert-butoxo)indium, in the gas", "ligands": {"OtBu": "tert-butoxo"}, "about": "Each species is calculated as one uncharged molecule in vacuum, in its lowest form found, whatever its form in a real solid, liquid or vapour. Molecules are chosen to fill series, and some have never been made.", "series": ["Splitting the dimer of M(OtBu), in the gas", "Splitting the dimer of InZ, in the gas"], "method": {"program": "The DFT code, in Gaussian basis sets, with all electrons and scalar relativity (X2C).", "structures": "Shapes, conformers and spins were searched with the learned potential OrbMol-v2. The lowest few of each spin were then relaxed in PBE0-D3(BJ), which also gave the harmonic vibrations. That used x2c-TZVPPall on C and H, and the energies' basis on other atoms.", "energies": "Single points on those structures, each with a search for lower electronic states, in x2c-TZVPPall (quadruple zeta from K on) with added diffuse functions, and with no counterpoise correction. Open shells are unrestricted, and so is a singlet where that lowers it. Each species has the spin that is lowest in ωB97M-V, which is the main method. ωB97M(2) is a double hybrid.", "CCSD(T)": "On restricted Hartree–Fock orbitals, in x2c-TZVPPall, plus MP2's change on going to x2c-QZVPPall with added diffuse functions. Hf to Hg instead have cc-pwCVTZ-PP and cc-pwCVQZ-PP, with core potentials. The valence is correlated, with any shells just under it, and the rest is frozen. It isn't extrapolated to a complete basis.", "thermal_terms": "An ideal gas at 1 bar, of rigid rotors with PBE0-D3(BJ)'s unscaled harmonic vibrations. The entropy of modes under about 100 cm⁻¹ is damped by Grimme's formula. Only one conformer counts, so entropies and free energies of floppy molecules are rough. All the methods share these terms, and the spin–orbit shift.", "charges_and_bond_orders": "Intrinsic charges and spin populations come from the DFT code's own form of intrinsic atomic orbitals, and bond orders are Wiberg–Mayer indices in similar orbitals.", "spin_orbit_coupling": "Its shift is that of self-consistent two-component PBE0, in a triple-zeta basis with spin–orbit core potentials on heavy atoms. A light degenerate radical has its first-order lowering instead, and a free F, Cl or Br atom has its hydride's shift plus that lowering (an atom's from the DFT code's built-in PBE atom)."}, "check_against_measurements": "This reaction counts as unchecked, as the check had too few cases like it. On 20 measured enthalpies of splitting dimers (halides of Li, Na, K, Al, Ga, In, Sn and Fe, and Al2Me6), ωB97M-V is off by a mean of 5 kJ/mol (3.1%), and passes the marks that were set beforehand.", "check_of_the_search": "Of 139 random reactions that were searched again, with 2.5 times the effort and other random starts, 0 of 263 species and 2 of 32 saddles came out over 4 kJ/mol lower. The largest fall in a barrier was 41 kJ/mol (13%). The reaction enthalpies moved by a mean of 0.1 kJ/mol (0.04%). That leaves out 1 whose repeat hadn't ended.", "products_less_reactants": {"enthalpy_at_298_K_kJ_per_mol": {"ωB97M-V": 151.7, "PBE0-D3(BJ)": 141.2, "r²SCAN-D4": 149.8, "ωB97M(2)": 149.8, "CCSD(T)": 151.7}, "agreement": "The 5 values agree on its sign. They span 10 kJ/mol, or 7% of ωB97M-V's.", "its_parts_kJ_per_mol": {"ωB97M-V electronic energy": 157.3, "spin–orbit shift": -0.1, "PBE0-D3(BJ) zero-point energy": -4.9, "heating to 298 K": -0.6}, "PBE0-D3(BJ)_entropy_at_298_K_J_per_mol_K": 204, "ωB97M-V_Gibbs_energy_at_1_bar_kJ_per_mol": {"298 K": 91, "500 K": 49, "700 K": 7}, "D3(BJ)_dispersion's_part_of_PBE0's_value_kJ_per_mol": 19.3}, "ceilings_on_the_rate": {"method": "A rough ceiling, as no path was searched: the equilibrium constant, times the rate at which the two products would rejoin if every collision of hard spheres 5 Å across did so, and at most kT/h. A barrier to rejoining, a change of spin or the need to line up makes the real rate lower, perhaps by powers of ten. It's the forward rate alone, in the high-pressure limit, so a small molecule at a reactor's pressure can be far slower, and a surface far faster. The rates aren't checked against measurements, and an error of 10 kJ/mol changes one 8-fold at 300 °C. The methods share their entropies, whose error can be tenfold too, and isn't in the spread.", "200 °C": {"log10_of_the_rate_per_s": {"ωB97M-V": 3.3, "PBE0-D3(BJ)": 4.5, "r²SCAN-D4": 3.5, "ωB97M(2)": 3.5, "CCSD(T)": 3.3}, "spread_across_methods_in_powers_of_ten": 1.2, "in_ωB97M-V": {"set_by": "the products' parting", "ΔH_kJ_per_mol": 149, "log10_of_the_prefactor_of_exp(−ΔH/RT)_per_s": 19.8}}, "300 °C": {"log10_of_the_rate_per_s": {"ωB97M-V": 6.2, "PBE0-D3(BJ)": 7.2, "r²SCAN-D4": 6.4, "ωB97M(2)": 6.4, "CCSD(T)": 6.2}, "spread_across_methods_in_powers_of_ten": 1.0, "in_ωB97M-V": {"set_by": "the products' parting", "ΔH_kJ_per_mol": 147, "log10_of_the_prefactor_of_exp(−ΔH/RT)_per_s": 19.6}}, "400 °C": {"log10_of_the_rate_per_s": {"ωB97M-V": 8.2, "PBE0-D3(BJ)": 9.0, "r²SCAN-D4": 8.4, "ωB97M(2)": 8.4, "CCSD(T)": 8.2}, "spread_across_methods_in_powers_of_ten": 0.8, "in_ωB97M-V": {"set_by": "the products' parting", "ΔH_kJ_per_mol": 146, "log10_of_the_prefactor_of_exp(−ΔH/RT)_per_s": 19.5}}}, "species": [{"species": "[In(OtBu)]2", "name": "(tert-butoxo)indium dimer", "formula": "C8H18In2O2", "spin": "singlet", "starts_relaxed": {"by the learned potential": 64, "by DFT, until clearly higher": 1}, "in_PBE0-D3(BJ)": {"bonds_to_the_centre": [{"ligand": "OtBu", "count": 2, "binds": "bridging", "distances_Å": {"In–O": [2.228, 2.248]}, "sum_of_those_bonds'_orders": 0.94, "ligand's_intrinsic_charge_e": -0.43}], "angles_degrees": {"O–In–O": [73]}, "distance_between_the_centres_Å": 3.593, "bond_order_between_the_centres": 0.11, "centre's_charge_e": {"intrinsic": 0.43, "Bader": 0.72}, "dipole_moment_D": 0.0, "highest_filled_level_eV": -5.52, "orbital_gap_eV": 4.58, "zero_point_energy_kJ_per_mol": 657.0, "entropy_at_298_K_J_per_mol_K": 559, "strongest_harmonic_infrared_bands_[cm⁻¹,km/mol]": [[552, 176], [967, 272], [1218, 313], [3120, 127], [3128, 152]], "atoms_Å": "In 0.000 0.000 0.000; C 1.553 3.175 0.649; C 2.467 2.124 0.027; C 3.151 1.312 1.123; C 3.526 2.816 -0.823; O 1.694 1.255 -0.780; H 2.116 3.878 1.267; H 0.798 2.701 1.282; H 1.039 3.736 -0.134; H 3.782 0.539 0.679; H 2.408 0.824 1.760; H 3.774 1.945 1.758; H 3.062 3.405 -1.618; H 4.133 3.490 -0.214; H 4.194 2.083 -1.282; In 1.849 0.839 -2.964; C 0.295 -2.334 -3.620; C -0.618 -1.285 -2.991; C -1.305 -0.469 -4.083; C -1.675 -1.981 -2.141; O 0.158 -0.419 -2.183; H -0.270 -3.035 -4.239; H 1.047 -1.857 -4.254; H 0.811 -2.898 -2.841; H -1.934 0.301 -3.634; H -0.564 0.021 -4.719; H -1.930 -1.101 -4.718; H -1.208 -2.572 -1.350; H -2.282 -2.654 -2.750; H -2.342 -1.251 -1.678"}}, {"species": "In(OtBu)", "name": "(tert-butoxo)indium", "formula": "C4H9InO", "spin": "singlet", "spins_tried": ["singlet", "triplet"], "starts_relaxed": {"by the learned potential": 30, "by DFT, until clearly higher": 3}, "in_PBE0-D3(BJ)": {"bonds_to_the_centre": [{"ligand": "OtBu", "count": 1, "distances_Å": {"In–O": 2.012}, "bond_order": 0.87, "relaxed_force_constant_N_per_m": 211, "ligand's_intrinsic_charge_e": -0.5}], "centre's_charge_e": {"intrinsic": 0.49, "Bader": 0.7}, "dipole_moment_D": 1.42, "highest_filled_level_eV": -6.63, "orbital_gap_eV": 5.3, "zero_point_energy_kJ_per_mol": 326.1, "entropy_at_298_K_J_per_mol_K": 382, "strongest_harmonic_infrared_bands_[cm⁻¹,km/mol]": [[1023, 193], [1229, 228], [3042, 50], [3122, 107], [3131, 58]], "atoms_Å": "In 0.000 0.000 0.000; C -2.622 -2.998 -1.340; C -2.676 -1.482 -1.168; C -2.481 -0.802 -2.520; C -4.021 -1.075 -0.573; O -1.663 -1.098 -0.283; H -1.658 -3.292 -1.758; H -2.737 -3.484 -0.370; H -3.412 -3.354 -2.004; H -2.509 0.285 -2.401; H -3.260 -1.084 -3.233; H -1.514 -1.082 -2.946; H -4.150 -1.541 0.404; H -4.059 0.009 -0.442; H -4.852 -1.376 -1.216"}}], "notes_on_the_results": {"remarks": ["The dimer is bridged by 2 OtBu."]}, "run_times": ["search over shapes, conformers and spins, with the learned potential OrbMol-v2, 2 runs (15 to 30 atoms): 34 to 217 s each on 4 vCPUs (AMD EPYC).", "PBE0-D3(BJ) relaxations and vibrations, in the DFT code (30 atoms): 458 s on 16 vCPUs (AMD EPYC).", "single points in four functionals, with PBE0's charges and bond orders, in the DFT code (30 atoms): 246 s on 16 vCPUs (AMD EPYC).", "PBE0-D3(BJ) relaxations and vibrations, in the DFT code (15 atoms): 265 s on 8 vCPUs (AMD EPYC).", "single points in four functionals, with PBE0's charges and bond orders, in the DFT code (15 atoms): 103 s on 8 vCPUs (AMD EPYC).", "PBE0 single points without and with spin–orbit coupling, in the DFT code (30 atoms): 37 s on 16 vCPUs (AMD EPYC).", "CCSD(T) in a triple-zeta basis, and MP2 in a quadruple-zeta one, in the DFT code (30 atoms): 82 s on one H200.", "PBE0 single points without and with spin–orbit coupling, in the DFT code (15 atoms): 16 s on 4 vCPUs (AMD EPYC).", "CCSD(T) in a triple-zeta basis, and MP2 in a quadruple-zeta one, in the DFT code (15 atoms): 120 s on 16 vCPUs (AMD EPYC)."]}